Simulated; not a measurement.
{"formula": "SmCrGe3", "space_group": "P6_3/mmc", "property": "surface energy and work function", "of": {"face": "(0 0 0 1)", "terminations": ["SmGe3, with Cr at 1.45 Å beneath it as cut", "Cr, with SmGe3 at 1.47 Å beneath it as cut"]}, "method": {"name": "r²SCAN on a slab", "program": "our DFT code", "known_error": "In our r²SCAN tests on four faces of Fe and Ni, work functions were 0.25 to 1.0 eV too low, and Fe's mean surface energy matched measurement; other magnets' are untested."}, "notes": ["The slab was started in the crystal's magnetic order, and no other was tried at the face.", "The surface stress is rough: in our test on one face of a metal, it went from 0.8 to 1.9 N/m with the mesh and the thickness.", "The moments are sizes, for each element's outermost atoms, however deep those lie. Each is within a sphere whose radius is about 0.4 of its atom's shortest bond, so a change in that bond at the face changes the value by that alone.", "The cut breaks 18.5 Sm–Ge (3.26 Å), 9.3 Cr–Ge (2.53 Å) and 3.1 Cr–Cr (2.90 Å) bonds per nm², for the two new faces together.", "The slab's two sides differ, so its energy and stress are their means, and any pair of numbers is in the order of the terminations.", "The slab is bare and stoichiometric. A learned potential (PET-OMat) chose its cut and starting positions, from which r²SCAN relaxed it, with its middle held. A reconstruction may have been missed, and no other thickness was tried.", "The remaining notes are on the crystal's structure and ground state.", "Sm is calculated as trivalent, with its 4f electrons held in the core, so their moment and levels are left out. Its PAW file is pslibrary's, regenerated with an added f projector that was set by agreement with VASP.", "r²SCAN puts the magnetic metals Cr, Fe and Co too low in energy beside many of their compounds, so one that has been made can seem unstable, most of all where that element is among its competing phases.", "r²SCAN can give a metal moments that are too large, or that the real one lacks, and can choose the wrong order."], "caution": "Some of these results are doubtful; see the notes after them.", "values": {"mean_surface_energy_J_per_m2": 1.06, "work_function_eV": [4.1, 3.87], "mean_tensile_surface_stress_averaged_over_directions_N_per_m": 0.4, "outer_atoms_move_out_from_slab_middle_A": [{"Sm": -0.19, "Ge": 0.11}, {"Cr": 0.1}], "moment_within_spheres_of_topmost_atoms_μB": [{"Cr": 3.01}, {"Cr": 3.73}], "their_moment_within_spheres_in_the_crystal_μB": [{"Cr": 2.65}, {"Cr": 2.65}]}, "structure": {"cell": {"a": 6.114, "c": 5.832}, "sites": [["Sm", "2c", "1/3", "2/3", 0.25], ["Cr", "2a", 0, 0, 0], ["Ge", "6h", 0.8045, 0.609, 0.25]], "relaxed_in": "r²SCAN", "starting_structure": "a calculated one from the Materials Project", "slab": {"atoms": 20, "thickness_A": 11.7, "surface_cell": {"a": 6.11, "b": 6.11, "gamma": 120.0}}}, "ground_state": {"method": "r²SCAN", "program": "our DFT code", "energy_above_hull_meV_per_atom": 60, "magnetic_order_without_4f_moments": "antiferromagnetic"}, "notes_on_the_results": {"notes": ["Those differ slightly, which adds to the error of any difference between the runs, and can by itself fail a check.", "Another cut of this face, which the learned potential puts about as low or lower, wasn't calculated to the end or failed a check."]}, "run_times": {"this_property": ["The learned potential PET-OMat, first guess at the structure, which DFT may not use (20 atoms): 6 s on 4 vCPUs (AMD EPYC).", "The learned potential PET-OMat, screening and relaxations of candidate slabs, 4 runs: from 24 s (at most 96 atoms, 1 face) to 2.3 min (at most 96 atoms, 6 faces) on 16 vCPUs, summing to 4.5 min.", "Our DFT code, r²SCAN relaxation in a fixed cell, 4 runs (spin-polarised, cell with vacuum): from 42 s (20 atoms, 36 k-points, 5 steps) to 11 min (60 atoms, 18 k-points, 9 steps) on 16 vCPUs (Intel Xeon), summing to 25 min.", "Our DFT code, r²SCAN single point, 9 runs (spin-polarised): from 49 s (20 atoms, 81 k-points, cell with vacuum) to 11 min (60 atoms, 36 k-points, cell with vacuum) on 16 vCPUs (Intel Xeon), summing to 50 min.", "Our DFT code, r²SCAN relaxation in a fixed cell (40 atoms, 24 k-points, spin-polarised, cell with vacuum, 7 steps): 24 min on 16 vCPUs (AMD EPYC).", "Together these used 28 vCPU-hours.", "These runs were for 5 cuts of its faces together."]}}